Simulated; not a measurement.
{"formula": "LaMgPdZn2", "space_group": "Imm2", "property": "electric field gradients and quadrupole couplings", "method": {"name": "r²SCAN", "program": "our DFT code", "known_error": "In our tests on 74 crystals, 83 quadrupole couplings of various elements lay typically 10% from the measured ones, and within 25% four times in five, though small ones can be far off."}, "notes": ["The gradients are for atoms at rest. Vzz is the tensor's principal value of largest size. A coupling is the size of eQVzz/h, for the isotope's tabulated quadrupole moment Q (Stone, IAEA, INDC(NDS)-0833, 2021). A site's number counts its element's sites in the structure's order.", "The gradient at Pd is what is left of large parts that cancel. In our repeats of gradients over 0.3 × 10²¹ V/m² that passed our other checks, our DFT code's and VASP's sizes differed by over a quarter at 3 of 36 sites of Pd and 12 of 55 of Pt."], "caution": "Some of these results are doubtful; see the notes after them.", "structure": {"cell": {"a": 4.046, "b": 4.152, "c": 12.258}, "sites": [["La", "2a", 0, 0, 0], ["Mg", "2b", 0, 0.5, 0.2423], ["Pd", "2a", 0, 0, 0.5977], ["Zn", "2a", 0, 0, 0.3848], ["Zn", "2b", 0, 0.5, 0.7425]], "relaxed_in": "r²SCAN", "starting_structure": "a calculated one from the Alexandria database"}, "values": {"sites": {"La": {"Vzz_1e21_V_per_m2": 5.27, "asymmetry": 0.43, "Vzz_axis": "along c", "isotope": "139La", "quadrupole_coupling_size_MHz": 26.3, "highest_NQR_line_MHz": 5.52}, "Mg": {"Vzz_1e21_V_per_m2": -0.77, "asymmetry": 0.39, "isotope": "25Mg", "quadrupole_coupling_size_MHz": 3.71, "highest_NQR_line_MHz": 1.08}, "Pd": {"Vzz_1e21_V_per_m2": -10.8, "asymmetry": 0.64, "isotope": "105Pd", "quadrupole_coupling_size_MHz": 172, "highest_NQR_line_MHz": 48.3}, "Zn1": {"Vzz_1e21_V_per_m2": -3.86, "asymmetry": 0.0, "isotope": "67Zn", "quadrupole_coupling_size_MHz": 11.4, "highest_NQR_line_MHz": 3.42}, "Zn2": {"Vzz_1e21_V_per_m2": -2.91, "asymmetry": 0.42, "isotope": "67Zn", "quadrupole_coupling_size_MHz": 8.57, "highest_NQR_line_MHz": 2.49}}}, "ground_state": {"method": "r²SCAN", "program": "our DFT code", "energy_above_hull_meV_per_atom": 39, "magnetic_order": "none"}, "notes_on_the_results": {"notes": ["At Mg, Pd, Zn1 and Zn2, a coarser mesh of k-points may change the gradient by up to a quarter, or by 0.04 × 10²¹ V/m² where it is small."]}, "run_times": {"this_property": ["Our DFT code, r²SCAN single point with electric field gradients (5 atoms, 3,840 k-points): 27 s on 16 vCPUs (AMD EPYC).", "Our DFT code, r²SCAN single point with electric field gradients (5 atoms, 1,920 k-points): 49 s on 4 vCPUs (AMD EPYC).", "Together these used 10 vCPU-minutes."]}}